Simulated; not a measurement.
{"formula": "Ba3SiO", "space_group": "Imma", "property": "relaxed structure and formation energy", "method": {"name": "r²SCAN+rVV10", "program": "dft", "known_error": "On compounds with a large volume per atom in our tests, it missed measured formation enthalpies by 0.06 eV per atom and volumes by 1.7% on average. Its competing phases and elements may have used one too. Put on one zero, their energies agreed within 0.13 meV per atom in nine of ten, but about one magnetic run in fifty ended in another state."}, "notes": ["A learned potential took the relaxation's first steps, and DFT finished it. No distortion of lower symmetry was looked for, except any that an order of spins or orbitals brings, so the crystal may be unstable against one.", "The hull is built from a list of measured and predicted phases of these elements, in the same method. Most of those were relaxed by a learned potential and then loosely by DFT, which in a few left the potential's cell as it was.", "A label such as Ba1 counts that element's sites, in the structure's order.", "The formation energy is relative to bcc Ba, diamond Si and O₂ molecules."], "caution": "Some of these results are doubtful; see the notes after them.", "structure": {"cell": {"a": 7.521, "b": 10.699, "c": 7.541}, "sites": [["Ba", "4e", 0, 0.25, 0.0781], ["Ba", "8g", 0.25, 0.5404, 0.25], ["Si", "4e", 0, 0.25, 0.5104], ["O", "4a", 0, 0, 0]], "relaxed_in": "r²SCAN+rVV10", "before_relaxation": {"source": "a guess, made by putting other elements into another crystal's structure, and relaxing or resizing it with learned potentials", "space_group": "Imma", "cell": {"a": 7.532, "b": 10.736, "c": 7.559}, "sites": [["Ba", "4e", 0, 0.25, 0.0758], ["Ba", "8g", 0.25, 0.5399, 0.25], ["Si", "4e", 0, 0.25, 0.5095], ["O", "4a", 0, 0, 0]]}}, "values": {"formation_energy_eV_per_atom": -1.443, "energy_above_hull_meV_per_atom": 0, "cohesive_energy_eV_per_atom": 4.31, "band_gap_eV": 0.17, "gap_is_direct": true, "least_direct_gap_eV": 0.17, "density_g_per_cm3": 4.99, "volume_Å3_per_atom": 30.34, "magnetic_order": "none", "dimensions_of_bonding": 3, "is_polar": false, "nearest_neighbours_Å": {"Ba–O": 2.7, "Ba–Si": 3.26}, "neighbours": {"Ba1": "2 O at 2.74 Å (155° apart), 3 Si (1 at 3.26 and 2 at 3.82 Å) and 8 Ba (4 at 3.83 and 4 at 3.86 Å) [1 more Si at 4.28 Å]", "Ba2": "2 O at 2.70 Å (162° apart), 4 Si (2 at 3.44 and 2 at 4.13 Å) and 8 Ba at 3.76 to 3.87 Å", "Si": "11 Ba at 3.26 to 4.13 Å [1 more Ba at 4.28 Å]", "O": "6 Ba (4 at 2.70 and 2 at 2.74 Å) [OBa₆ octahedron]"}, "lowest_mixture_of_other_formulas": [{"formula": "Ba2Si", "space_group": "Pnma", "share_of_atoms": 0.6, "formation_energy_eV_per_atom": -0.471, "structure_is_from": "the Materials Project"}, {"formula": "BaO", "space_group": "Fm-3m", "share_of_atoms": 0.4, "formation_energy_eV_per_atom": -2.831, "structure_is_from": "the Materials Project"}], "energy_above_that_mixture_meV_per_atom": -28}, "measured": ["Measured on Ba3SiO (orthorhombic inverse perovskite, Pnma): band gap 0.62 eV (ceramic, 300 K, diffuse reflectance)."], "notes_on_the_results": {"notes": ["With a gap as narrow as this crystal's, r²SCAN+rVV10 can put the wrong valley lowest, as it does in Ge.", "Another structure of this formula, one from the Materials Project in space group Pnma, lies 4 meV per atom below the crystal, which counts as a tie, and has nearly the same volume.", "The relaxed crystal is itself among the listed phases, one built by analogy with a form of Ca₃SiO.", "No moments survive from a start with parallel spins.", "The band gap is direct, at Γ.", "In r²SCAN+rVV10, a gap as narrow as this crystal's is often half the real one, or less."]}, "run_times": {"relaxation_and_ground_state": ["The learned potential PET-MAD, first guess at the structure, which DFT may not use (10 atoms): 11 s on 4 vCPUs (AMD EPYC).", "r²SCAN+rVV10 single point, 4 runs (10 atoms): from 8 s (48 k-points, light settings) to 14 s (5×5×5 k-mesh) on 4 vCPUs, summing to 44 s.", "r²SCAN+rVV10 relaxation (10 atoms, 4×4×4 k-mesh, 5 steps): 8 s on 16 vCPUs (AMD EPYC).", "r²SCAN+rVV10 single point with band energies (10 atoms, 72 k-points, bands at 92 k-points): 15 s on 16 vCPUs (Intel Xeon).", "r²SCAN+rVV10 single point with band energies, 2 runs (10 atoms, 72 k-points, bands at 4 k-points): 9 to 10 s each on 4 vCPUs (Intel Xeon).", "Together these used 11 vCPU-minutes."]}}